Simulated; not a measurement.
{"formula": "Sr4HfP4", "space_group": "P-43n", "property": "band gap under pressure", "method": {"name": "r²SCAN+rVV10, from cells of slightly less and more volume with the shape and atoms relaxed, at 0 K", "program": "dft", "known_error": "In our tests of r²SCAN on nine mostly stiff crystals without moments, the gap's dE/d ln V was on average 1.0 eV from the measured one and its dE/dP 7 meV per GPa, though a soft crystal's error per GPa can be many times that."}, "notes": ["The slopes leave out spin–orbit coupling, which can change them.", "The remaining notes are on the crystal's structure and ground state.", "The gap in r²SCAN+rVV10 is typically 20 to 30% too narrow, by our tests."], "structure": {"cell": {"a": 12.745}, "sites": [["Sr", "8e", 0.1504, 0.1504, 0.1504], ["Sr", "24i", 0.0918, 0.3501, 0.8607], ["Hf", "2a", 0, 0, 0], ["Hf", "6c", 0.25, 0.5, 0], ["P", "8e", 0.3882, 0.3882, 0.3882], ["P", "24i", 0.1103, 0.357, 0.6181]], "relaxed_in": "r²SCAN+rVV10", "starting_structure": "a guess, made by putting other elements into another crystal's structure, and relaxing or resizing it with learned potentials"}, "values": {"gap_slope_with_pressure_meV_per_GPa": -27.0, "gap_slope_with_log_volume_eV": 1.36, "least_direct_gap_slope_with_log_volume_eV": 1.36, "hydrostatic_bulk_modulus_GPa": 50.5}, "ground_state": {"method": "r²SCAN+rVV10", "program": "dft", "energy_above_hull_meV_per_atom": 0, "band_gap_eV": 1.86, "band_gap_with_spin_orbit_eV": 1.84, "magnetic_order": "none"}, "notes_on_the_results": {"notes": ["With 2% less and more volume (steps of 0.02 in ln V), and the shape and atoms relaxed, the pressure changes by +1.05 and −0.97 GPa, which is a bulk modulus of 50.5 GPa.", "The r²SCAN+rVV10 gap changes by −29 meV when squeezed and by +26 meV when stretched, so dE/d ln V is 1.36 eV and dE/dP is −27.0 meV per GPa.", "The gap stays direct, so the least direct gap has nearly the same slope."]}, "run_times": {"this_property": ["r²SCAN+rVV10 relaxation in a fixed cell, 3 runs (72 atoms, 3×3×3 k-mesh): from 43 s (3 steps) to 75 s (4 steps) on 16 vCPUs, summing to 3.1 min.", "r²SCAN+rVV10 single point with band energies, 5 runs (72 atoms, bands at 20 k-points): from 57 s to 4.4 min (both of those: 4 k-points) on 16 vCPUs, summing to 9.8 min.", "Together these used 3.4 vCPU-hours."]}}